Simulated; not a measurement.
{"formula": "PtN2Se2", "space_group": "C2/m", "property": "band gap under pressure", "method": {"name": "r²SCAN+rVV10, from cells of slightly less and more volume with the shape and atoms relaxed, at 0 K", "program": "dft", "known_error": "In our tests of r²SCAN on nine mostly stiff crystals without moments, the gap's dE/d ln V was on average 1.0 eV from the measured one and its dE/dP 7 meV per GPa, though a soft crystal's error per GPa can be many times that."}, "notes": ["Its molecules, chains or layers are only weakly bound to one another, so the modulus, and any slope per GPa, is rough.", "The slopes leave out spin–orbit coupling, which can change them.", "The remaining notes are on the crystal's structure and ground state.", "The gap in r²SCAN+rVV10 is typically 20 to 30% too narrow, by our tests.", "With spin–orbit coupling a gap in r²SCAN+rVV10 is usually too narrow, so it needn't be nearer the real one than the gap without."], "caution": "Some of these results are doubtful; see the notes after them.", "structure": {"cell": {"a": 6.392, "b": 3.684, "c": 9.407, "beta": 97.41}, "sites": [["Pt", "2a", 0, 0, 0], ["N", "4i", 0.0497, 0, 0.4568], ["Se", "4i", 0.36, 0, 0.1417]], "relaxed_in": "r²SCAN+rVV10", "starting_structure": "a calculated one from the Alexandria database"}, "values": {"gap_slope_with_pressure_meV_per_GPa": -44.3, "gap_slope_with_log_volume_eV": 0.58, "least_direct_gap_slope_with_log_volume_eV": -0.05, "hydrostatic_bulk_modulus_GPa": 13.0}, "ground_state": {"method": "r²SCAN+rVV10", "program": "dft", "energy_above_hull_meV_per_atom": 23, "band_gap_eV": 1.58, "band_gap_with_spin_orbit_eV": 1.4, "magnetic_order": "none"}, "notes_on_the_results": {"notes": ["With 2% less and more volume (steps of 0.02 in ln V), and the shape and atoms relaxed, the pressure changes by +0.29 and −0.23 GPa, which is a bulk modulus of 13.0 GPa. Each 1% of volume changes a by 0.07%, b by 0.06% and c by 0.84%, and the angles too.", "The r²SCAN+rVV10 gap changes by −10 meV when squeezed and by +13 meV when stretched, so dE/d ln V is 0.58 eV and dE/dP is −44.3 meV per GPa.", "The least direct gap changes by +2 meV when squeezed and by 0 meV when stretched, so its dE/d ln V is −0.05 eV and its dE/dP is 3.8 meV per GPa. The two sides differ, so that slope is rough.", "A slope of under 1 eV in the volume is within the method's error, so even its sign is unsure."]}, "run_times": {"this_property": ["r²SCAN+rVV10 relaxation in a fixed cell, 7 runs (5 atoms, 363 k-points): from 8 s (1 step) to 14 s (5 steps) on 16 vCPUs (AMD EPYC), summing to 72 s.", "r²SCAN+rVV10 single point with band energies, 3 runs (5 atoms): from 9 s (98 k-points, bands at 82 k-points) to 9 s (72 k-points, bands at 81 k-points) on 4 vCPUs (AMD EPYC), summing to 27 s.", "Together these used 21 vCPU-minutes."]}}